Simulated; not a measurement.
{"formula": "PrRhSi2", "space_group": "Cmcm", "property": "orbital make-up of the electronic states", "method": {"name": "r²SCAN, with Löwdin's projections of the states", "program": "our DFT code", "known_error": "In our tests on 61 crystals, our DFT code and VASP agreed within 0.05 eV on a centre and 1 point on a share nine times in ten, but another choice of orbitals often changes a share by 10 to 60% of itself, and typically moves a centre by 0.1 eV, or by 0.3 for an early metal's d and 0.7 for a metal's p."}, "notes": ["Our DFT code projects the states on free atoms' orbitals, made orthogonal by Löwdin's method, and our own script averages over energy, so counts and shares are approximate.", "A shell's centre is the mean energy of the middle 80% of its filled states, over all its element's atoms, and its marks are the means around their 10% and 90% points. Its count includes its share of the bonds, so a formally empty shell has one too.", "Energies are from the Fermi level, and states are counted down to −12 eV, or −17 for Pr 5d and Si 3p. A shell may have gaps between its marks, so its centre is a mean and needn't be a level. Weight in a distant band can pull a mark far out, and the centre too.", "Densities of states are of both spins, and are converged to about 5%, except beside narrow peaks and in dips. Those at the Fermi level are averaged over about 0.1 eV, so beside a steep edge they take in its tail.", "The rest of the states lies in shells that aren't named, such as most elements' outer s, or in no orbital, as between the atoms. Most metals' empty p shells aren't projected on, so their neighbours' counts and shares take in part of that weight.", "The d shell of Pr is wide enough to take in part of the neighbours' states, so its weight in the filled states and at the Fermi level can be too high.", "The remaining notes are on the crystal's structure and ground state.", "Pr is calculated as trivalent, with its 4f electrons held in the core, so their moment and levels are left out. Its PAW file is pslibrary's, regenerated with an added f projector that was set by agreement with VASP."], "structure": {"cell": {"a": 4.293, "b": 16.811, "c": 4.184}, "sites": [["Pr", "4c", 0, 0.1056, 0.25], ["Rh", "4c", 0, 0.3194, 0.25], ["Si", "4c", 0, 0.4597, 0.25], ["Si", "4c", 0, 0.7507, 0.25]], "relaxed_in": "r²SCAN", "starting_structure": "a calculated one from the Materials Project"}, "values": {"filled_shells": {"Pr 5d": {"electrons_per_atom": 2.3, "centre_eV": -2.47, "lower_mark_eV": -7.6, "upper_mark_eV": -0.3}, "Rh 4d": {"electrons_per_atom": 8.4, "centre_eV": -3.1, "lower_mark_eV": -5.3, "upper_mark_eV": -1.2}, "Si 3p": {"electrons_per_atom": 2.7, "centre_eV": -3.25, "lower_mark_eV": -6.5, "upper_mark_eV": -0.7}}, "states_at_the_fermi_level_per_eV_per_atom": 0.43, "mean_states_per_eV_per_atom_in_ranges_from_the_fermi_level": {"−1.5 to 0 eV": 0.59, "−0.3 to 0 eV": 0.5, "0 to 0.3 eV": 0.42, "0 to 1.5 eV": 0.31}, "shares_at_the_fermi_level_percent": {"Pr 5d": 35, "Si 3p": 32, "Rh 4d": 22, "the rest": 11}, "states_at_the_fermi_level_per_eV_per_atom_of_its_element": {"Pr 5d": 0.6, "Rh 4d": 0.37, "Si 3p": 0.28}}, "ground_state": {"method": "r²SCAN", "program": "our DFT code", "energy_above_hull_meV_per_atom": 1, "magnetic_order_without_4f_moments": "none"}, "notes_on_the_results": {"notes": ["Within 1.5 eV of the Fermi level the density of states, per eV and atom and averaged over about 0.1 eV, is highest (0.69) at −0.55 eV. Within 1.5 eV of the Fermi level it is lowest (0.21) at +1.40 eV."]}, "run_times": {"this_property": ["Our DFT code, r²SCAN single point with density of states (8 atoms, 9×9×9 k-mesh, 16×16×16 k-mesh for the density of states): 27 s on 16 vCPUs (AMD EPYC)."]}}